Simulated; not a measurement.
{"material": "A free film of antipolar orthorhombic (Pbca) ZrO2 with (010) faces, 6 layers of cations thick, at +1.5% biaxial strain, bare", "series": ["A free film of antipolar orthorhombic (Pbca) ZrO2 with (010) faces, 6 layers of cations thick, bare. What changes is the strain.", "A free film of ZrO2 with faces that come from the fluorite cube's {100}, 6 layers of cations thick, at +1.5% biaxial strain, bare. What changes is the phase and its face.", "A free film of a compound in the phase antipolar orthorhombic (Pbca) with (010) faces, 6 layers of cations thick, at +1.5% biaxial strain, bare. What changes is the compound."], "method": "Plane-wave PAW DFT in VASP 6.6.1, with static nuclei and a 600 eV cutoff, on a neutral periodic film of Zr24O48 with 14 Å of vacuum and a dipole correction. It was cut from the crystal's r²SCAN+rVV10 structure (indexed on a cell of 10.068, 5.263 and 5.085 Å at 90.0°, 90.0° and 90.0°), with a face of 5.162 × 10.219 Å at 90.0°. Energies are on a 2×1 k-mesh that is shifted off Γ. Levels are on a 2×2 one with Γ, which can miss a band's edge, and so are HSE06's energies, as differences from r²SCAN+rVV10's. One-shot HSE06 is HSE06's energy and levels on r²SCAN+rVV10's orbitals, without self-consistency. There is no vibrational energy, substrate or electrode. The learned potential PET-MAD, with an electrostatic term of ours, relaxed 1131 arrangements of a face on 4 cuts of the crystal, with the inside held, and then 69 whole films. It also relaxed 15 starts made from the forms that like films take at another thickness or strain, in a smaller cell or in a like compound. With steps from PET-MAD, r²SCAN+rVV10 relaxed 3 structures, and this is the lowest that keeps the phase. The others ended +0.32 and -0.89 eV from it. No larger cell was searched, and no other phase unless this film or a like one fell into it. Every atom was free, with no symmetry. The other functionals' values are single points on that structure and on its crystal's. By our own marks, a film keeps its phase if at most a twentieth of its middle layers' bonds break, as few are new, and as vectors they lie within 0.35 Å of the crystal's on average. A bond that moves by over 1.2 Å counts as broken.", "known_errors": ["r²SCAN+rVV10's bare surface energies, as means over Wulff shapes, against 17 measured on oxides, nearly all by calorimetry on powders: 28% off on average (our mark is 25%), and 7 are too large in size; the changes between them are 79% off (mark 50%), and 37 of 49 go the right way. This missed our marks. The measurements disagree too: monoclinic ZrO2 has 3.45 J/m² by its heat of solution (Radha et al., 2009), and 1.93 by that of adsorbing water (Drazin and Castro, 2015).", "r²SCAN+rVV10's shifts of the outer atoms, against 18 from diffraction on TiO2, Al2O3, MgO and ZnO: 64% off on average (our mark is 40%), and 12 are too large in size; 16 of 18 have the right sign. This missed our marks.", "The crystals' ionisation energies in HSE06, one-shot or self-consistent, against 9 from photoemission on oxides and GaN: 7% off on average (our mark is 10%), and 3 are too large in size; the changes between them are 71% off (mark 50%), and 24 of 27 go the right way. This missed our marks.", "A search with twice the effort, from another seed, found a lower form, by over 0.02 J/m², in 0 of 40 bare films that keep their phase. The largest gain was 0.00 J/m², or 0% of their mean surface energy.", "The records give the forms so found, but a film with no such start may have missed as much.", "In PBEsol, Quantum ESPRESSO's energies for each area differ from VASP's by 1.1% on average, in 82 of our bare films.", "On average over the 319 of our bare ZrO2 films that had both, one-shot HSE06 differs from self-consistent HSE06 by 0.2% in the energy for each area, +0.05 eV (+0.6%) in the ionisation energy and +0.12 eV (+2.4%) in the gap."], "doubts": ["Some of these results are doubtful; see the notes after them."], "thickness_at_the_crystal's_density_nm": 1.56, "r²SCAN+rVV10_phase": "Of the 84 bonds that its middle has as cut, it has broken 0, and it has made 0 new. As vectors they lie 0.07 Å from the crystal's. The coordination there is 6.8. So it keeps its phase. It is only metastable, as another film that was found lies 0.89 eV a cell (37 meV per cation) lower in r²SCAN+rVV10, at the same lattice. Of the 84 bonds that that one's middle has as cut, it has broken 8, and it has made 4 new. As vectors they lie 0.61 Å from the crystal's. The coordination there is 6.9. So it has left its phase, as it was cut. Of the compound's crystals that we calculated, each turned and strained to fit, the nearest to its middle is antipolar orthorhombic (Pbca), with the atoms a root-mean-square 0.45 Å off, and the next is polar orthorhombic (Pca2₁), at 0.55 Å. That is no close fit.", "energies": {"about": "The film's energy over that of its crystal under the same strain, for the area of its two faces, so it's their mean.", "surface_energy_J_per_m2": {"r²SCAN+rVV10": 1.827, "r²SCAN": 1.578, "PBEsol": 1.444, "LDA": 1.666, "one-shot HSE06": 1.409, "spread_as_percent_of_the_main_value": 23}, "the_compound's_usual_phase": "monoclinic (P2₁/c)", "the_film's_energy_over_that_phase's_crystal_meV_per_cation": {"r²SCAN+rVV10": 541.0, "r²SCAN": 485.3, "PBEsol": 460.6, "LDA": 524.7, "one-shot HSE06": 461.5}, "its_own_crystal's_part_of_that_meV_per_cation": {"r²SCAN+rVV10": 39.8, "r²SCAN": 52.3, "PBEsol": 64.6, "LDA": 67.7, "one-shot HSE06": 75.0}}, "r²SCAN+rVV10_stress": {"about": "The film's stress beyond its crystal's, as the mean of its two faces. It's positive where a face would shrink, and x is along the cell's first axis.", "surface_stress_N_per_m": {"xx": -2.07, "yy": -3.76, "xy": -0.01}, "the_crystal's_own_GPa": {"xx": 6.14, "yy": 5.73, "xy": 0.0}}, "levels_eV": {"the_top's_vacuum_over_the_bottom's": {"r²SCAN+rVV10": 0.0, "r²SCAN": 0.0, "PBEsol": 0.0, "LDA": 0.0}, "about_the_edges": "Against the vacuum beside each face. The film's own edges are its last filled and first empty levels, wherever in the film they lie. The crystal's edges are those of the bulk, placed by the mean potential at the middle layers' cations, so they leave out surface states and confinement.", "the_film's_own_edges": {"r²SCAN+rVV10": {"top": {"ionisation_energy": 8.11, "electron_affinity": 4.49}, "bottom": {"ionisation_energy": 8.11, "electron_affinity": 4.49}, "gap": 3.63}, "one-shot HSE06": {"top": {"ionisation_energy": 8.88, "electron_affinity": 4.02}, "bottom": {"ionisation_energy": 8.88, "electron_affinity": 4.02}, "gap": 4.86}}, "the_crystal's_edges": {"r²SCAN+rVV10": {"top": {"ionisation_energy": 8.75, "electron_affinity": 4.54}, "bottom": {"ionisation_energy": 8.75, "electron_affinity": 4.55}, "gap": 4.21}, "one-shot HSE06": {"top": {"ionisation_energy": 9.51, "electron_affinity": 4.08}, "bottom": {"ionisation_energy": 9.51, "electron_affinity": 4.08}, "gap": 5.43}}}, "r²SCAN+rVV10_structure": {"about": "Coordinations are Hoppe's effective ones, with their weighted bond lengths. An anion's charge is Bader's, with its hydrogens'. A face's anions are those down to 1.2 Å under its outer layer of cations.", "space_group_within_0.05_A": "Pca2_1", "its_cut_leaves_two_like_faces": true, "the_crystal": {"coordination": 6.8, "bond_A": 2.162, "bader_charge_e": 2.68, "anions": ["8 O on 3 cations at 2.13 Å, -1.33 e", "8 O on 4 cations at 2.20 Å, -1.35 e"]}, "layers_of_cations_from_the_top": {"coordination": [5.1, 6.7, 6.8, 6.8, 6.7, 5.1], "bond_A": [2.068, 2.153, 2.161, 2.161, 2.153, 2.068], "bader_charge_e": [2.6, 2.68, 2.68, 2.68, 2.68, 2.6]}, "spacings_between_them_A": [2.499, 2.617, 2.614, 2.617, 2.499], "their_changes_from_the_crystal's_percent": [-4.0, 0.5, 0.4, 0.5, -4.0], "each_face's_anions_and_any_foreign_ones_inside": {"top": ["4 O on 2 cations at 1.97 Å, -1.22 e", "2 O on 3 cations at 2.11 Å, -1.34 e", "2 O on 4 cations at 2.29 Å, -1.39 e"], "bottom": ["4 O on 2 cations at 1.97 Å, -1.22 e", "2 O on 3 cations at 2.11 Å, -1.34 e", "2 O on 4 cations at 2.29 Å, -1.39 e"]}, "cell_A": [[5.162, 0.0, 0.0], [0.0, 10.219, 0.0], [0.0, 0.0, 29.1]], "fractional_positions": {"O": "0.9801 0.4852 0.7591; 0.5194 0.9852 0.7591; 0.9740 0.2145 0.7566; 0.5255 0.7144 0.7566; 0.4312 0.2145 0.6994; 0.0683 0.7145 0.6993; 0.0239 0.9820 0.6857; 0.4758 0.4820 0.6857; 0.9742 0.4827 0.6711; 0.5254 0.9828 0.6711; 0.5642 0.7352 0.6652; 0.9354 0.2352 0.6652; 0.3812 0.2857 0.6104; 0.1184 0.7857 0.6104; 0.0038 0.0231 0.5895; 0.4959 0.5230 0.5895; 0.9960 0.5196 0.5889; 0.5038 0.0195 0.5889; 0.6227 0.7841 0.5696; 0.8770 0.2841 0.5696; 0.1225 0.7116 0.5212; 0.3773 0.2116 0.5212; 0.9977 0.9769 0.5032; 0.5021 0.4769 0.5032; 0.0021 0.4769 0.4968; 0.4976 0.9769 0.4968; 0.8774 0.2116 0.4788; 0.6225 0.7116 0.4788; 0.3770 0.2842 0.4304; 0.1227 0.7841 0.4304; 0.0038 0.0196 0.4111; 0.4960 0.5196 0.4111; 0.9959 0.5231 0.4105; 0.5038 0.0231 0.4105; 0.6185 0.7857 0.3896; 0.8813 0.2857 0.3896; 0.4355 0.2352 0.3348; 0.0643 0.7353 0.3348; 0.0255 0.9828 0.3289; 0.4743 0.4827 0.3289; 0.9759 0.4820 0.3143; 0.5239 0.9820 0.3143; 0.5684 0.7145 0.3007; 0.9313 0.2145 0.3006; 0.0257 0.7145 0.2434; 0.4740 0.2145 0.2434; 0.0194 0.9853 0.2409; 0.4803 0.4853 0.2409", "Zr": "0.7384 0.1016 0.7225; 0.7612 0.6016 0.7225; 0.1435 0.3497 0.7189; 0.3561 0.8497 0.7189; 0.2553 0.1122 0.6426; 0.2444 0.6122 0.6426; 0.7671 0.8822 0.6271; 0.7325 0.3822 0.6271; 0.2549 0.8835 0.5511; 0.2449 0.3835 0.5511; 0.7456 0.1146 0.5387; 0.7541 0.6146 0.5387; 0.2541 0.6146 0.4613; 0.2456 0.1146 0.4613; 0.7449 0.3835 0.4489; 0.7549 0.8835 0.4489; 0.2672 0.8822 0.3729; 0.2326 0.3822 0.3729; 0.7444 0.6122 0.3574; 0.7553 0.1122 0.3574; 0.8562 0.8497 0.2811; 0.6436 0.3497 0.2811; 0.2613 0.6016 0.2775; 0.2384 0.1016 0.2775"}}, "notes_on_the_results": {"doubts": ["Any faces with which it leaves its phase are passed over, so its faces needn't be those that it has at other thicknesses.", "No barrier towards the lower film was calculated, so this one may only rest on a shoulder on the way there."]}, "run_times": ["a crystal's r²SCAN+rVV10 relaxation in VASP, with steps from PET-MAD, 11 runs (12 to 24 atoms): 274 to 1,537 s each on 16 vCPUs (AMD EPYC, Intel Xeon).", "a search of the faces with the learned potential PET-MAD, 5 runs (72 atoms): 239 to 812 s each on 16 vCPUs (AMD EPYC, Intel Xeon).", "a film's r²SCAN+rVV10 relaxation in VASP, with steps from PET-MAD, 3 runs (72 atoms): 671 to 925 s each on 16 vCPUs (AMD EPYC).", "relaxations with the learned potential PET-MAD, 3 runs (72 atoms): 35 to 86 s each on 8 vCPUs (AMD EPYC, Intel Xeon).", "a film's single points in VASP, in r²SCAN+rVV10, r²SCAN, PBEsol and the LDA, with Bader's charges by critic2 (72 atoms): 2,094 s on 16 vCPUs (AMD EPYC).", "a film's one-shot HSE06 single point in VASP, after one in r²SCAN+rVV10 (72 atoms): 1,428 s on 32 vCPUs (AMD EPYC).", "a crystal's single points in VASP, in r²SCAN+rVV10, r²SCAN, PBEsol and the LDA, with Bader's charges by critic2, 2 runs (24 atoms): 431 to 484 s each on 8 vCPUs (AMD EPYC, Intel Xeon).", "a crystal's one-shot HSE06 single point in VASP, after one in r²SCAN+rVV10, 3 runs (24 atoms): 261 to 355 s each on 16 vCPUs (AMD EPYC).", "a crystal's single points in VASP, in r²SCAN+rVV10, r²SCAN, PBEsol and the LDA, with Bader's charges by critic2, 2 runs (12 to 24 atoms): 179 to 523 s each on 16 vCPUs (AMD EPYC).", "a crystal's one-shot HSE06 single point in VASP, after one in r²SCAN+rVV10 (12 atoms): 197 s on 8 vCPUs (AMD EPYC).", "a crystal's r²SCAN+rVV10 relaxation in VASP, with steps from PET-MAD, 2 runs (12 atoms): 330 to 446 s each on 8 vCPUs (Intel Xeon)."]}